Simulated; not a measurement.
{"formula": "C7H15NaO7Te", "space_group": "P2_1", "property": "Bader charges", "method": {"name": "r²SCAN+rVV10, with Bader's analysis of the density", "program": "our DFT code", "known_error": "In our tests on over 100 crystals, our DFT code's and VASP's mean charges of an element differed by 0.01 e in the median, and by about 0.3 e at most, in perchlorates, where our DFT code's match a calculation with all the electrons."}, "notes": ["Sites are numbered by element in the order of the structure's list, and are given only where an element's atoms differ by 0.05 e or more.", "A Bader charge is not an oxidation state: in a salt it's usually smaller, and in an alloy it also counts how the atoms share the space.", "Our own script averages the atoms' charges, and gives any maximum of the density on a bond between two like atoms of a non-metal or metalloid to those atoms.", "The values leave out spin–orbit coupling.", "The remaining notes are on the crystal's structure and ground state.", "The gap in r²SCAN+rVV10 is typically 20 to 30% too narrow, by our tests."], "values": {"mean_charges_e": {"Na": 0.89, "H": 0.36, "C": 0.06, "O": -1.25, "Te": 2.02}, "charges_of_unlike_sites_e": {"H1": 0.06, "H2": 0.62, "H3": 0.02, "H4": 0.09, "H5": 0.64, "H6": 0.64, "H7": 0.08, "H8": 0.63, "H9": 0.63, "H10": 0.63, "H11": 0.05, "H12": 0.07, "H13": 0.09, "H14": 0.62, "H15": 0.62, "C1": 0.42, "C2": -0.04, "C3": 0.51, "C4": -0.03, "C5": -0.04, "C6": -0.04, "C7": -0.38, "O1": -1.22, "O2": -1.29, "O3": -1.3, "O4": -1.3, "O5": -1.16, "O6": -1.24, "O7": -1.26}, "mean_basin_volumes_Å3": {"Na": 8.3, "H": 3.9, "C": 10.6, "O": 17.1, "Te": 21.7}}, "structure": {"cell": {"a": 6.781, "b": 4.931, "c": 17.009, "beta": 94.86}, "sites": [["Na", "2a", 0.1574, -0.013, 0.0115], ["H", "2a", 0.0121, 0.6125, 0.4601], ["H", "2a", 0.027, 0.6559, 0.8608], ["H", "2a", 0.0722, 0.3077, 0.4109], ["H", "2a", 0.0621, 0.0704, 0.6426], ["H", "2a", 0.0907, 0.9029, 0.1793], ["H", "2a", 0.0906, 0.025, 0.835], ["H", "2a", 0.1228, 0.6797, 0.7054], ["H", "2a", 0.2652, 0.4818, 0.0661], ["H", "2a", 0.2945, 0.4872, 0.9767], ["H", "2a", 0.3177, 0.9589, 0.8607], ["H", "2a", 0.2944, 0.7523, 0.4012], ["H", "2a", 0.3023, 0.3205, 0.7799], ["H", "2a", 0.4755, 0.1111, 0.4767], ["H", "2a", 0.4742, 0.8215, 0.1074], ["H", "2a", 0.4725, 0.1412, 0.1062], ["C", "2a", 0.039, 0.9682, 0.5856], ["C", "2a", 0.2495, 0.5869, 0.6813], ["C", "2a", 0.3108, 0.6667, 0.6084], ["C", "2a", 0.3529, 0.3818, 0.7238], ["C", "2a", 0.4224, 0.8435, 0.3774], ["C", "2a", 0.4773, 0.5464, 0.5796], ["C", "2a", 0.4833, 0.7588, 0.3049], ["O", "2a", 0.0842, 0.6288, 0.2312], ["O", "2a", 0.1015, 0.0642, 0.1445], ["O", "2a", 0.1829, 0.9465, 0.8775], ["O", "2a", 0.1903, 0.487, 0.0138], ["O", "2a", 0.2187, 0.8578, 0.5613], ["O", "2a", 0.4334, 0.4885, 0.1489], ["O", "2a", 0.4909, 0.9804, 0.0737], ["Te", "2a", 0.3207, 0.4378, 0.245]], "relaxed_in": "r²SCAN+rVV10", "starting_structure": "a measured one from the Crystallography Open Database"}, "ground_state": {"method": "r²SCAN+rVV10", "program": "our DFT code", "energy_above_hull_meV_per_atom": 161, "magnetic_order": "none"}, "notes_on_the_results": {"notes": ["The remaining notes are on the crystal's structure and ground state.", "Its volume ends 5% smaller than in the measured structure from which it began. The calculation leaves out thermal and zero-point expansion."]}, "run_times": {"this_property": ["Our DFT code, r²SCAN+rVV10 single point with Bader charges (62 atoms, 80 k-points): 49 s on 16 vCPUs (AMD EPYC)."]}}